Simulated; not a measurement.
{"formula": "Al2O3", "space_group": "Pna2_1", "property": "point defect", "of": {"defect": "Co on Al's site", "site": ["Al", "4a", 0.1837, 0.66, 0.0098]}, "method": {"name": "r²SCAN supercell at one k-point, searched from several starting structures in PBEsol, relaxed in VASP, given its energies by single points in our DFT code, corrected for its size, and set against HSE06's band edges", "program": "VASP 6.6.1 for the supercells' structures, with our DFT code for their energies, our DFT code for the band edges and the permittivity, and pydefect 0.10.1 for the correction", "known_error": "Twenty-nine levels of Ti to Cu, nearly all in tetrahedral semiconductors, were 0.2 eV from measured ones on average, but both in gaps of over 3.5 eV were 0.8 too high; formation energies were 0.5 eV off for Schottky and Frenkel pairs, nearly all in halides, and a like calculation of neutral oxygen vacancies was 0.8 eV off. All those tests but the oxygen vacancies' had VASP's energies for the supercells, and not our DFT code's. The cells weren't relaxed again in our DFT code, which would usually change the energies only slightly. A capture's relaxation and emission peak are more sensitive to that."}, "notes": ["Where Co has a partly filled d or f shell, its levels are less sure, since r²SCAN misplaces such a shell.", "The remaining notes are on the crystal's structure and ground state.", "A real form can lie above another if it is made at high pressure or temperature. DFT can also misrank two forms, as r²SCAN puts rutile above anatase, and hcp Co above bcc.", "The gap in r²SCAN is typically 20 to 30% too narrow, by our tests."], "caution": "Some of these results are doubtful; see the notes after them.", "values": {"host_band_gap_eV": 7.0, "stable_charges": [1, 0, -1, -2], "transition_levels": [{"charges": "+1/0", "above_valence_band_eV": 1.49, "below_conduction_band_eV": 5.51}, {"charges": "0/-1", "above_valence_band_eV": 3.59, "below_conduction_band_eV": 3.4}, {"charges": "-1/-2", "above_valence_band_eV": 6.08, "below_conduction_band_eV": 0.92}], "formation_energy_with_fermi_level_at_valence_band_top_eV": {"+1": -1.22, "0": 0.27, "-1": 3.87, "-2": 9.94}, "formation_energy_with_fermi_level_in_mid_gap_eV": 0.27, "growth_for_these_energies": {"favours_the_defect": "most", "chemical_potentials_from_elements_at_0_K_eV": {"Co": -1.72, "Al": -6.56}, "in_equilibrium_with": ["O₂ gas at 1000 K and 1 bar", "solid Co₃O₄ from the Materials Project"]}, "unpaired_electrons": {"+1": 1, "0": 0, "-1": 3, "-2": 2}, "capture_of_a_carrier": {"charge_before": 1, "captures": "electron", "zero_phonon_line_eV": 5.51, "relaxation_energy_eV": 0.93, "mean_phonon_energy_meV": 87, "huang_rhys_factor": 10.7, "classical_barrier_to_nonradiative_capture_eV": 5.6, "emission_peak_if_radiative_eV": 4.57, "emission_width_at_300_K_eV": 0.7}}, "structure": {"cell": {"a": 4.837, "b": 8.312, "c": 8.937}, "sites": [["Al", "4a", 0.1732, 0.0305, 0], ["Al", "4a", 0.1837, 0.66, 0.0098], ["Al", "4a", 0.1861, 0.346, 0.7881], ["Al", "4a", 0.177, 0.3476, 0.2007], ["O", "4a", 0.0204, 0.8243, 0.1288], ["O", "4a", 0.0216, 0.4881, 0.6353], ["O", "4a", 0.0186, 0.1685, 0.1411], ["O", "4a", 0.1567, 0.6686, 0.3742], ["O", "4a", 0.157, 0.999, 0.4054], ["O", "4a", 0.1567, 0.3388, 0.3997]], "relaxed_in": "r²SCAN", "starting_structure": "a measured one from the Crystallography Open Database"}, "ground_state": {"method": "r²SCAN", "program": "our DFT code", "energy_above_hull_meV_per_atom": 25, "magnetic_order": "none"}, "notes_on_the_results": {"notes": ["Charges from +4 to −2 were calculated, in a supercell of 80 atoms whose images lie 9.6 Å apart. There, at one mean-value k-point, away from Γ, VASP relaxed 34 defect structures with PBEsol, and then, with r²SCAN, the best at each charge that the defect held. A relaxation stops, often at its first step in the second functional, once it is predicted to gain under 4 meV more in the first or 8 meV in the second, and that gain is counted. One that runs out of steps may have up to 50 meV left. The size correction (after Kumagai and Oba) uses a static permittivity of 11.0 to 11.5 by axis. Of three sites it is on the one that is lowest at a charge of 0, by 0.45 and 2.08 eV in PBEsol. Its other charges were started only there, and on another site its levels may differ. Of the four sites that Al has, only three were calculated.", "Aligned by the mean electrostatic potential, HSE06's valence-band top lies 0.92 eV below r²SCAN's, and its conduction-band bottom 0.08 eV above r²SCAN's, whose gap is 6.00 eV with the supercell's settings. Unless it is said below, a deep level stays put while those edges move, so its depth changes by that edge's shift.", "The formation energies and levels are from single points in our DFT code with r²SCAN, at the same k-point, on the structures that VASP relaxed: the perfect cell's and the defect's at charges of +4, +3, +1, 0, −1 and −2. The elements' energies are our DFT code's too, as the chemical potentials are. The structures, the spins, the orbitals that decide which states count and the relaxation that follows a capture are VASP's. So are r²SCAN's own gap and band edges above, and the energy by which the perfect crystal traps a carrier, which therefore compares only roughly with the energies here. Any other structure's energy is VASP's, plus the two codes' difference at the nearest of those charges.", "At a charge of 0, it has 6 O at 1.88 to 1.97 Å, where Al had 6 O at 1.80 to 1.95 Å. At a charge of −1, with three unpaired electrons and 89% of the atoms' spin on one Co, it has 6 O at 1.91 to 2.12 Å, where Al had 6 O at 1.80 to 1.95 Å. At a charge of +1, with one unpaired electron and 85% of the atoms' spin on one Co and one O, it has 6 O at 1.80 to 1.94 Å, where Al had 6 O at 1.80 to 1.95 Å. At a charge of −2, with two unpaired electrons and 93% of the atoms' spin on one Co, it has 6 O at 2.00 to 2.19 Å, where Al had 6 O at 1.80 to 1.95 Å.", "At a charge of +1 the defect can capture an electron from the conduction-band bottom, which frees 5.51 eV. The atoms then move, by 0.9 amu^½ Å in mass-weighted distance, and give 0.93 eV to phonons, so the emission peaks at 4.57 eV. Of that relaxation, 0.51 eV is the correction for the cell's size, mostly for the ions' polarisation beyond it. The motion and its forces are only those within the cell. By the forces that set off that motion, the phonons' mean energy is 87 meV, and so the Huang–Rhys factor is 11. That makes the band 0.67 eV wide at half its height in the cold, and 0.70 eV at 300 K. The two states' parabolas cross 5.6 eV up, which is the classical barrier to capture without light. Any error in HSE06's gap passes into these energies. Stiff modes rule the phonons' mean energy, so the Huang–Rhys factor is a lower bound. This isn't the light of a transition within Co's own d or f shells, which wasn't calculated. In our tests in GaN, this method's emission peaks were 0.15 to 0.9 eV too low.", "With the Fermi level at the valence-band top, the formation energy is 3.53 eV at a charge of +4 and 1.38 eV at +3. By these runs those charges are never stable, and in a larger cell the defect may not keep them.", "O₂ is taken as no richer than at 1000 K and 1 bar, and all else is at 0 K. With the Fermi level less than 1.22 eV above the valence-band top, or less than 3.13 eV below the conduction-band bottom, its energy is below zero, so it would form until it had pushed the Fermi level back.", "By this method, the last hole at a charge of +1 is bound hardly more deeply, if at all, than one that traps itself in the perfect crystal, which gains 1.28 eV with its self-interaction avoided. So it may belong or pass to the host, and that charge may not be stable. An electron that might trap itself beside it wasn't sought. Only the nearest neighbours are listed, so longer bonds may be left out. HSE06 often makes so wide a gap too narrow, by a few tenths of an eV or, in the widest, by over 2 eV, so levels may lie further from one edge or both than is given, and one just inside the true gap may be missed. The edges' error also passes into the formation energies of charged states, and of those with a shallow or localised carrier.", "The remaining notes are on the crystal's structure and ground state.", "The crystal lies 25 meV per atom above another structure of this formula, a measured one (COD 2300448) in space group R-3c."]}, "run_times": {"this_property": ["Our DFT code, r²SCAN single point, 8 runs: from 15 s (80 atoms, 1 k-point) to 70 s (80 atoms, 1 k-point, spin-polarised, charged cell) on 4 vCPUs, summing to 4.8 min.", "Our DFT code, HSE06 single point (40 atoms, 16 k-points): 67 s on 16 vCPUs (AMD EPYC).", "Our DFT code, r²SCAN single point with band energies (40 atoms, 54 k-points, bands at 4 k-points): 10 s on 16 vCPUs (AMD EPYC).", "Our DFT code, r²SCAN DFPT Γ-point phonons, permittivity and Born charges with their ground state (40 atoms, 24 k-points, further k-points of its own for the field's response): 94 s on 16 vCPUs (AMD EPYC).", "pydefect, finite-size charge corrections, 39 runs: 1 to 4 s each on 4 vCPUs, summing to 97 s.", "Its runs, timed or not, include those on the perfect crystal, and any on an element, but not those behind its hull of competing phases."]}}